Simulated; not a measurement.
{"formula": "CuAl0.375Ga0.625S2", "space_group": "I-42d", "property": "random alloy", "of": {"alloy": "CuAl1-xGaxS2", "x": 0.625}, "method": {"name": "r²SCAN on a special quasirandom cell of 128 atoms, at 0 K and without the entropy of mixing; the gap is HSE06's without spin–orbit coupling, self-consistent on one k-point, plus what a dense mesh adds in the end members, and with degenerate band edges averaged", "program": "The DFT code, and icet 4.0 for the arrangement", "known_error": "In our tests on 14 alloys of tetrahedral semiconductors, the gap (with spin–orbit coupling, where that was calculated) was on average 0.2 eV narrower than the measured one (mostly at low temperature); outside the nitrides the bowing was on average 0.1 eV off, and usually too small; and six alloys' interaction parameters lay on average 0.03 eV from those fitted to phase diagrams, usually above."}, "notes": ["The distances are means over each shared site's 4 nearest atoms."], "structure": {"cell": {"a": 5.31, "c": 10.497}, "sites": [["Cu", "4a", 0, 0, 0], [{"Al": 0.375, "Ga": 0.625}, "4b", 0, 0, 0.5], ["S", "8d", 0.2526, 0.25, 0.125]], "relaxed_in": "r²SCAN", "starting_structure": "one between the relaxed CuAlS2 and CuGaS2, both begun in the structure of CuAlS2, which is a measured one from the Crystallography Open Database"}, "values": {"band_gap_eV": 2.45, "band_gap_with_spin_orbit_eV": 2.44, "gap_type": "direct", "valence_top_at": "Γ", "conduction_bottom_at": "Γ", "bowing_at_this_x_eV": 0.34, "end_members_gaps_in_this_structure_eV": {"CuAlS2": 3.16, "CuGaS2": 2.15}, "mixing_energy_meV_per_atom": 0.7, "interaction_parameter_eV_per_shared_site": 0.011, "formation_energy_eV_per_atom": -0.808, "density_g_per_cm3": 4.07, "volume_Å3_per_atom": 18.5, "volume_above_vegards_law_percent": 0.0, "mean_nearest_neighbour_distances_Å": {"Al–S": 2.27, "Ga–S": 2.29}}, "ground_state": {"method": "r²SCAN", "program": "dft", "energy_above_hull_meV_per_atom": 1}, "notes_on_the_results": {"notes": ["The structure is the supercell's average, in CuAlS2's symmetry, and the atoms lie up to 0.03 Å from its sites. A learned potential took the relaxation's first steps, and DFT finished it.", "The formation energy is relative to fcc Cu, α-Ga, fcc Al and orthorhombic S₈."]}, "run_times": {"this_property": ["r²SCAN single point, 6 runs (8 atoms): from 7 s to 13 s (both of those: 128 k-points) on 4 vCPUs (AMD EPYC), summing to 59 s.", "r²SCAN relaxation, 2 runs (8 atoms, 75 k-points, 4 steps): 9 to 10 s each on 4 vCPUs (AMD EPYC).", "r²SCAN relaxation (128 atoms, 2×2×2 k-mesh, 3 steps): 2.1 min on 16 vCPUs (AMD EPYC).", "r²SCAN single point with band energies, 6 runs (8 atoms): from 6 s (75 k-points, bands at 11 k-points) to 14 s (75 k-points, bands at 61 k-points) on 4 vCPUs (AMD EPYC), summing to 53 s.", "r²SCAN single point with band energies (128 atoms, 1 k-point, bands at 1 k-point): 40 s on 16 vCPUs (AMD EPYC).", "The learned potential PET-MAD, first guess at the structure, which DFT may not use (8 atoms): 11 s on 4 vCPUs (Intel Xeon).", "The learned potential PET-MAD, relaxations of the shaken end members, with the choice of their supercell (128 atoms): 52 s on 4 vCPUs (Intel Xeon).", "HSE06 single point with band energies, 4 runs (8 atoms, bands at 2 k-points): from 13 s (75 k-points) to 32 s (5×5×5 k-mesh) on 16 vCPUs (AMD EPYC), summing to 90 s.", "icet and the learned potential PET-MAD, search for a special quasirandom structure, and its relaxation to start DFT from (128 atoms): 41 s on 4 vCPUs (Intel Xeon).", "r²SCAN+SOC single point with band energies, 2 runs (8 atoms, 16 k-points, bands at 2 k-points): 15 to 19 s each on 4 vCPUs (AMD EPYC).", "HSE06 single point with unfolded bands (128 atoms, 1 k-point, bands at 1 k-point): 25 min on 32 vCPUs (AMD EPYC).", "Together these used 15 vCPU-hours.", "Its runs, timed or not, include those on its pure end members."]}}